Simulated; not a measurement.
{"formula": "PuTeCl", "space_group": "P2_1/m", "property": "magnetic ordering temperature, exchange couplings and magnons", "method": {"name": "r²SCAN+rVV10 fit to collinear orders' energies, with a classical Monte Carlo", "program": "The DFT code and UppASD 6.0.2", "known_error": "Our tests had too few crystals with such spins to give its error."}, "notes": ["These values belong to the calculated collinear order, which may well not be the real one, and another order would have others.", "The couplings are from the energies of collinear orders, with the relaxed crystal held. 29 runs were made, in cells of up to 24 atoms. The k-meshes have 30 to 100 points. The order's distortion, which is averaged out of the structure, is left out of these runs too. It lowers the calculated order, so the model can understate that order's stability and its ordering temperature.", "The Curie–Weiss temperature is much rougher than an ordering temperature, and can have the wrong sign where couplings compete.", "With the same couplings, quantum spins S would have mean-field and Curie–Weiss temperatures (S + 1)/S times as large as these classical ones.", "The remaining notes are on the crystal's structure and ground state.", "A partly filled 5f shell has several states in r²SCAN, and a calculation can end in one that is up to 0.1 eV per atom above the lowest, with another gap and another ranking of the magnetic orders.", "r²SCAN puts the filled 5f levels of plutonium too high and the empty ones too low, so the real gap may be much wider than r²SCAN's.", "r²SCAN+rVV10 can choose the wrong magnetic order, or give one to a crystal that really has none."], "caution": "Some of these results are doubtful; see the notes after them.", "structure": {"cell": {"a": 6.126, "b": 4.535, "c": 7.426, "beta": 109.89}, "sites": [["Pu", "2e", 0.1692, 0.25, 0.294], ["Te", "2e", 0.7108, 0.25, 0.392], ["Cl", "2e", 0.792, 0.25, 0.9243]], "relaxed_in": "r²SCAN+rVV10", "starting_structure": "a calculated one from the Alexandria database"}, "values": {"neel_temperature_K": null}, "ground_state": {"method": "r²SCAN+rVV10", "program": "dft", "energy_above_hull_meV_per_atom": 49, "magnetic_order": "antiferromagnetic"}, "notes_on_the_results": {"notes": ["The fit is too poor for any of the figures below to be given as a value. Such a misfit comes from couplings of more than two spins, from orbitals that are filled differently in different orders, or from longer couplings than could be fitted.", "They are fitted to E = −Σ J e·e over pairs of unit vectors, so a positive J favours parallel spins. There are 7 couplings, out to 7.4 Å, which take in those of longer bonds. Of the couplings, 4 are too small to tell from none, and taken as none. The model lacks a coupling between spins two steps apart along a row of neighbours, at 9.1 Å. The fit misses the energies by 1.6 meV per spin, where those energies span 11 meV per spin. The spins are Pu 5.0 μB, by the orders' net moments. Spin–orbit coupling is left out, and the functional describes the f moments of Pu badly, so what follows may be far from the truth.", "The chief couplings in meV, each with the first atom's number of such neighbours and how their spins lie: Pu–Pu −2.53 (2 at 4.53 Å, opposed), +1.84 (2 at 4.74 Å, half opposed), +2.59 (2 at 4.81 Å, half opposed).", "All of one atom's couplings add up to: Pu +5.05 meV. In such a sum each counts as positive where it favours this order. In the model, parallel spins lie 0.63 meV per spin above this order, with the structure held.", "Cooled in UppASD, the model ends in a spiral or canted state, 0.97 meV per spin below this order. That gain is 27.7% of the cooled state's energy. In that state the Pu–Pu pairs at 4.74 Å that are opposed in this order have a mean cosine of +0.42, and the Pu–Pu pairs at 4.81 Å that are opposed in this order have a mean cosine of +0.42. The gain is under twice what the fit misses its own energies by, so it doesn't show which state is really lower.", "In a classical Monte Carlo (UppASD) the cooled state orders at 8.1 K, against 27 K in mean field. That state isn't the collinear order that was calculated. In one direction its order has next to no stiffness, since its layers or chains are hardly coupled or since couplings cancel, and a lone layer or chain of such spins never quite orders. So the Monte Carlo's figure is only an estimate: the temperature at which the order spreads across the finite sample that was simulated, or across one of its layers. Whether and where the real crystal orders would depend on its anisotropy and on quantum fluctuations, which are left out. The Curie–Weiss temperature is +15 K for these classical spins.", "The remaining notes are on the crystal's structure and ground state.", "The crystal's relaxation moved far from the starting structure.", "The crystal's strongest bonds, judged by their lengths, formed layers before its relaxation, and now form a three-dimensional network.", "The crystal lies 49 meV per atom above another structure of this formula, one built by analogy in space group P4/nmm.", "The ground state's moments on plutonium are the spins alone, without the orbital moments that spin–orbit coupling brings. The real moments on plutonium, and their order, may be quite different, or they may vanish.", "In its magnetic order, a distortion strains the crystal by up to 2.5% and shifts atoms by up to 0.05 Å, which is averaged out in the structure that is given."]}, "run_times": {"this_property": ["r²SCAN+rVV10 single point, 27 runs (spin-polarised): from 29 s (12 atoms, 48 k-points) to 54 min (24 atoms, 30 k-points) on 16 vCPUs (Intel Xeon), summing to 4.3 h.", "r²SCAN+rVV10 single point, 2 runs (6 atoms, 100 k-points, spin-polarised): 89 s to 2.7 min each on 4 vCPUs (Intel Xeon).", "UppASD, classical Heisenberg Monte Carlo temperature scan with the model's ground state (4 spins and 12 couplings per cell, supercells of some thousands of spins): 62 s on 16 vCPUs (AMD EPYC).", "Together these used 69 vCPU-hours."]}}